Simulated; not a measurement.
{"formula": "NiRuAs6", "space_group": "C2/m", "property": "Mössbauer parameters", "of": {"nucleus": "99Ru"}, "method": {"name": "r²SCAN", "program": "dft", "known_error": "In our tests its isomer shifts missed 11 measured ones by 0.06 mm/s on average, of a range of 1.9."}, "notes": ["The parameters are for atoms at rest. Velocities are for the γ ray of 89.4 keV. The coupling is eQVzz, for the excited level's tabulated quadrupole moment Q of +231 mb (Stone, IAEA, INDC(NDS)-0833, 2021).", "The isomer shift is against Ru metal, from the density at the nucleus by a straight line that is fitted to the measured shifts of 11 sites. Four of those are complex ions, which we calculated in salts of our own choice. We haven't compared this nucleus's calculated couplings with measured ones."], "caution": "The crystal's structure or ground state is in some doubt; see the notes after the results.", "values": {"sites": {"Ru": {"isomer_shift_mm_per_s": -0.3, "quadrupole_coupling_mm_per_s": -0.15, "Vzz_1e21_V_per_m2": -1.91, "asymmetry": 0.32, "Vzz_axis": "at 13° to its shortest bond (to As)"}}}, "structure": {"cell": {"a": 11.794, "b": 8.422, "c": 8.391, "beta": 134.64}, "sites": [["Ni", "4e", 0.25, 0.25, 0], ["Ru", "4f", 0.25, 0.25, 0.5], ["As", "4i", 0.1461, 0, 0.3014], ["As", "4i", 0.1494, 0, 0.9966], ["As", "8j", 0.003, 0.3464, 0.651], ["As", "8j", 0.1541, 0.3521, 0.1523]], "relaxed_in": "r²SCAN", "starting_structure": "a calculated one from the Alexandria database"}, "ground_state": {"method": "r²SCAN", "program": "dft", "energy_above_hull_meV_per_atom": 0, "magnetic_order": "none"}, "notes_on_the_results": {"notes": ["By Löwdin's projections, Ru's d orbitals hold 7.47 electrons, and dxy + dx²−y² − (dxz + dyz)/2 − dz² is −0.04, with z along the axis of Vzz. These counts move charge from anions to cations, so they compare only between sites with like neighbours, and to about 0.03 electron. A positive imbalance makes Vzz more positive, but uneven p orbitals, which aren't counted, often outweigh it.", "The remaining notes are on the crystal's structure and ground state.", "The ground state's bands, in r²SCAN, touch or overlap only slightly, and that functional can close a real gap."]}, "run_times": {"this_property": ["r²SCAN single point with electric field gradients, 2 runs (16 atoms): 28 s (288 k-points) and 87 s (9×9×9 k-mesh) on 16 vCPUs.", "r²SCAN single point (16 atoms, 288 k-points): 30 s on 16 vCPUs (AMD EPYC).", "Together these used 39 vCPU-minutes."]}}